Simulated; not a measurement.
{"formula": "Ca3Y2UAs6", "space_group": "C2/m", "property": "relaxed structure and formation energy", "method": {"name": "r²SCAN+rVV10", "program": "dft", "known_error": "On compounds of Pa to Cm in our tests, with or without rVV10, it missed over 50 measured formation enthalpies by 0.07 to 0.08 eV per atom and 147 volumes by 2.2% on average. Its competing phases and elements may have used any of our builds. Put on one zero, their energies agreed within 0.13 meV per atom in nine of ten, but about one magnetic run in fifty ended in another state."}, "notes": ["A learned potential took the relaxation's first steps, and DFT finished it. No distortion of lower symmetry was looked for, except any that an order of spins or orbitals brings, so the crystal may be unstable against one.", "The values with spin–orbit coupling rest on a further run, with no atom moved. All the others leave it out. With Pa to Cm we haven't tested the coupling's effect on the formation energy against measurement, and it can differ much between functionals and between programs.", "The hull is built from a list of measured and predicted phases of these elements, in the same method. Most of those were relaxed by a learned potential and then loosely by DFT, which in a few left the potential's cell as it was.", "In our tests the cohesive energies of 22 transition metals missed by 0.4 eV per atom on average, and a compound carries its elements' errors in proportion.", "In our tests the cohesive energies of Th to Cm missed by up to 1 eV per atom.", "A label such as Ca1 counts that element's sites, in the structure's order.", "Our list of phases has no other structure of this formula, so none was compared.", "Uranium has no stable isotope, so this crystal is radioactive.", "With spin–orbit coupling a gap in r²SCAN+rVV10 is usually too narrow, so it needn't be nearer the real one than the gap without."], "caution": "Some of these results are doubtful; see the notes after them.", "values": {"formation_energy_eV_per_atom": -1.454, "energy_above_hull_meV_per_atom": 29, "cohesive_energy_eV_per_atom": 4.76, "band_gap_eV": 0.73, "gap_is_direct": false, "least_direct_gap_eV": 0.76, "density_g_per_cm3": 5.43, "volume_Å3_per_atom": 25.09, "magnetic_order": "none", "formation_energy_with_spin_orbit_eV_per_atom": -1.473, "band_gap_with_spin_orbit_eV": 0.6, "least_direct_gap_with_spin_orbit_eV": 0.62, "dimensions_of_bonding": 3, "is_polar": false, "nearest_neighbours_Å": {"U–As": 2.76, "Y–As": 2.9, "Ca–As": 2.96}, "neighbours": {"Ca1": "6 As (4 at 2.96 and 2 at 3.10 Å) [CaAs₆ octahedron, angles 84 to 96°]", "Ca2": "6 As (2 at 2.96, 2 at 2.99 and 2 at 3.05 Å) [CaAs₆ octahedron, angles 83 to 94°]", "Y": "6 As (2 at 2.90 and 4 at 2.91 Å) [YAs₆ octahedron, angles 84 to 94°]", "U": "6 As (2 at 2.76 and 4 at 2.78 Å) [UAs₆ octahedron]", "As1": "1 U at 2.76 Å, 2 Y at 2.90 Å and 3 Ca (2 at 2.99 and 1 at 3.10 Å)", "As2": "1 U at 2.78 Å, 2 Y at 2.91 Å and 3 Ca (2 at 2.96 and 1 at 3.05 Å)"}, "lowest_mixture_of_other_formulas": [{"formula": "Ca2UAs3", "space_group": "Fddd", "share_of_atoms": 0.5, "formation_energy_eV_per_atom": -1.314, "structure_is_from": "Alexandria"}, {"formula": "YAs", "space_group": "Fm-3m", "share_of_atoms": 0.333, "formation_energy_eV_per_atom": -1.831, "structure_is_from": "the Materials Project"}, {"formula": "CaAs", "space_group": "P-62m", "share_of_atoms": 0.167, "formation_energy_eV_per_atom": -1.292, "structure_is_from": "the Materials Project"}], "energy_above_that_mixture_meV_per_atom": 29}, "structure": {"cell": {"a": 7.149, "b": 12.373, "c": 7.213, "beta": 109.28}, "sites": [["Ca", "2a", 0, 0, 0], ["Ca", "4g", 0, 0.3298, 0], ["Y", "4h", 0, 0.1662, 0.5], ["U", "2d", 0, 0.5, 0.5], ["As", "4i", 0.2596, 0, 0.731], ["As", "8j", 0.2368, 0.3404, 0.7325]], "relaxed_in": "r²SCAN+rVV10", "before_relaxation": {"source": "a calculated one from the Alexandria database", "space_group": "C2/m", "cell": {"a": 7.198, "b": 12.463, "c": 7.264, "beta": 109.31}, "sites": [["Ca", "2a", 0, 0, 0], ["Ca", "4g", 0, 0.3296, 0], ["Y", "4h", 0, 0.1661, 0.5], ["U", "2d", 0, 0.5, 0.5], ["As", "4i", 0.2593, 0, 0.7307], ["As", "8j", 0.2365, 0.3404, 0.7319]]}}, "notes_on_the_results": {"notes": ["Through its 6 As, each Ca shares edges with 6 Ca, 4 Y and 2 U, and corners with 4 Y and 2 U. Through its 6 As, Y shares edges with 6 Ca, 3 Y and 3 U, and corners with 6 Ca. Through its 6 As, U shares edges with 6 Ca and 6 Y, and corners with 6 Ca.", "The formation energy is relative to fcc Ca, hcp Y (ferromagnetic in r²SCAN+rVV10, unlike the real metal; the moments lower that metal by about 40 meV per Y atom), α-U and grey As.", "No moments survive from a start with parallel spins.", "The band gap is indirect, from a point near k = (0.38, 0.21, −0.33) to a point near k = (0.66, 0.01, −0.36). At their nearest, the two edges' k-points lie 0.27 Å⁻¹ apart. The least direct gap lies at a point near k = (0.4, 0.3, −0.33). Here k is in the reciprocal axes of the conventional cell.", "Spin–orbit coupling changes the gap by at most a third, and on average narrows the direct gaps by under a third of the least one, so the bands are taken not to be inverted by it.", "At its size, the gap in r²SCAN+rVV10 is typically 20 to 40% too narrow, by our tests, and can be under half the real one."]}, "run_times": {"relaxation_and_ground_state": ["The learned potential PET-OMat, first guess at the structure, which DFT may not use (12 atoms): 9 s on 4 vCPUs (Intel Xeon).", "r²SCAN+rVV10 single point, 2 runs (12 atoms): 22 s (36 k-points) and 56 s (32 k-points, spin-polarised) on 4 vCPUs (Intel Xeon).", "r²SCAN+rVV10 single point, 2 runs (12 atoms): 17 s (192 k-points) and 18 s (135 k-points) on 16 vCPUs (Intel Xeon).", "r²SCAN+rVV10 relaxation (12 atoms, 4×4×4 k-mesh, 5 steps): 85 s on 16 vCPUs (Intel Xeon).", "r²SCAN+rVV10 single point with band energies, 3 runs (12 atoms, 84 k-points): from 14 s (bands at 17 k-points) to 34 s (bands at 151 k-points) on 16 vCPUs (Intel Xeon), summing to 64 s.", "r²SCAN+rVV10+SOC single point with band energies, 2 runs (12 atoms, 36 k-points): 20 s (bands at 10 k-points) and 34 s (with a search for the band edges over many further k-points) on 16 vCPUs (Intel Xeon).", "Together these used 69 vCPU-minutes."]}}